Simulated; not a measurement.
{"material": "amorphous SiO₂/largely crystalline HfO₂ with an oxide layer of 75% Sn and 25% Al", "family": "dipole layers between amorphous silica and largely crystalline hafnia", "design": {"dopant": "Sn", "codopant": "Al", "share": 25}, "added_cations_1e14_per_cm2": {"Al": 1.81, "Sn": 5.44}, "method": "Learned potentials made this structure. NEP89 quenched the two films, and PET-MAD relaxed them, and then, with every mass set to 25 u, melted the middle of the stack at 5000 K, held it at 3200 K for 4.5 ps, cooled it to 1400 K in 9 ps and then to 100 K, and relaxed it. r²SCAN at 500 eV (PAW, Γ point, dipole correction) then relaxed it for up to 12 steps, towards 0.12 eV/Å. Atoms tagged 0 stayed where the potentials put them, and those tagged 2 moved as one body. The undoped stacks' and crystalline oxides' values were calculated beforehand in the DFT code, with the same PAW files. A threshold shift is the vacuum step of a blank, which is the same stack with a layer of HfO₂, less this stack's.", "check_against_measurements": "This method missed its check: for six elements, differences between mean shifts were 0.32 V off, where 0.25 was allowed and predicting no change gives 0.44. That supports a large change's direction, and not its size. The other quantities are unchecked. Measured with Al alone, in other stacks: +40 mV for each 10¹⁴/cm² (Suarez-Segovia et al., IEEE Electron Device Letters), and +0.12 V for 0.56 nm of its oxide (Zheng et al., IEEE Transactions on Electron Devices, 2022). No measured shift was compared for Sn.", "limits": "There is no silicon channel, gate metal or fixed charge, and the layer was put at the interface by hand. The potentials have no explicit long-range electrostatics. PET-MAD's energies favour large dipoles more than r²SCAN's do, so it probably exaggerates differences between layers. The slab's free faces can set its gap. The melt's height is fixed by an assumed volume for each oxide, which the added thickness mostly repeats.", "note": "This is one small glass. Its step scatters from glass to glass by 0.6 to 1.2 V, depending on the layer, so only the mean of many is a prediction. A state's shares are as the DFT code divides it among the atoms, and another division would give other shares.", "zero_of_the_shifts": "The blank only adds HfO₂ to HfO₂, which should shift nothing, yet its vacuum step lies 0.26 ± 0.05 V from that of the stack with no layer, for an unknown cause. So the zero of these shifts is unsure by about that much, and those from the blank were mostly more negative than the measured ones.", "threshold_shift_of_all_cells_V": {"mean": 0.015, "standard_error": 0.067, "cells": 117, "mean_from_the_stack_with_no_layer": 0.282}, "r2SCAN": {"vacuum_step_hafnia_less_silica_eV": -1.701, "slab_gap_eV": 3.087, "highest_filled_state_shares": {"O": 0.96, "Si": 0.03, "Hf": 0.0, "Al": 0.01, "Sn": 0.0}, "lowest_empty_state_shares": {"O": 0.56, "Si": 0.03, "Hf": 0.07, "Al": 0.0, "Sn": 0.33}, "threshold_shift_V": 0.026, "largest_force_left_eV_per_angstrom": 0.116, "dopants": {"Al": {"effective_coordination_number": 4.35, "oxygen_bond_angstrom": 1.804, "share_of_its_oxygens_on_Si": 0.56, "share_of_its_oxygens_on_Hf": 0.44}, "Sn": {"effective_coordination_number": 5.31, "oxygen_bond_angstrom": 2.047, "share_of_its_oxygens_on_Si": 0.29, "share_of_its_oxygens_on_Hf": 0.82}}, "Si_O_Si_bridges": 41, "oxygens_on_one_Si": 14, "O_O_bonds": 0}, "structure_from_the_learned_potentials": {"cell_angstrom": [10.5, 10.5, 29.0], "elements": "O O O Si O O O Si Si Si O O O O Si O O O O O O O O O O Si Si O O O Si Si O Si O O Si O O O Si Si Si O Si O O Si O O O O O O O O Si O Si O O Si Si O Si O Si Si O Si O O O Hf O O Hf O O Hf O O O Hf O O Hf Hf Hf O O Hf Hf O O O Hf Hf O O O O O O O Hf O Hf Hf Hf O O O O O O O Hf O O Hf O O Hf O Hf O O O Hf Hf O Hf O O O O O O O O Hf Hf O O O O Al O O O O O O Sn O O Sn O Sn Sn O Al Sn Sn O O", "tags": "10011101101011011000001010011010111000100000101001110010001011000011011122122111111212222111221121222212211112121222111122112111111121211222212111111111111111111111111", "positions_angstrom": [[9.435, 8.107, 13.371], [8.244, 7.063, 5.074], [1.873, 1.411, 6.894], [1.967, 4.546, 10.599], [7.508, 2.016, 17.844], [2.21, 6.046, 10.028], [1.326, 9.439, 7.163], [7.379, 7.478, 10.13], [10.136, 2.868, 9.463], [7.905, 9.722, 8.37], [5.412, 2.553, 19.93], [9.821, 8.393, 6.352], [8.81, 7.698, 10.904], [1.178, 4.741, 11.995], [4.308, 3.884, 6.283], [2.391, 0.312, 11.929], [5.794, 3.112, 10.023], [9.495, 9.501, 8.699], [7.973, 9.884, 5.159], [5.726, 4.216, 5.559], [7.394, 2.097, 5.427], [3.8, 10.243, 7.388], [7.477, 2.194, 11.836], [7.485, 3.846, 7.476], [7.57, 6.181, 9.116], [7.238, 3.66, 5.863], [0.405, 1.994, 6.643], [1.088, 3.492, 9.751], [5.842, 4.371, 12.359], [1.698, 5.361, 7.63], [3.491, 7.739, 13.481], [2.68, 9.256, 8.01], [3.447, 3.887, 10.496], [2.128, 9.361, 11.247], [9.766, 1.77, 13.072], [7.784, 0.582, 7.489], [1.443, 4.853, 6.099], [3.001, 4.612, 5.588], [5.751, 9.538, 15.321], [8.394, 4.509, 5.084], [8.338, 4.94, 8.334], [3.43, 1.327, 7.283], [1.965, 6.646, 8.569], [0.536, 7.417, 8.626], [9.512, 8.78, 11.874], [4.382, 4.26, 7.887], [9.129, 4.127, 9.464], [0.031, 8.687, 7.755], [7.431, 8.528, 7.331], [0.562, 8.991, 11.468], [2.437, 9.501, 9.638], [5.093, 7.206, 13.618], [0.649, 3.451, 6.006], [0.347, 5.81, 5.296], [7.086, 9.079, 9.627], [4.195, 2.248, 6.196], [9.213, 5.822, 5.611], [9.158, 5.789, 7.238], [6.026, 2.942, 11.657], [9.852, 1.128, 5.763], [3.163, 9.025, 14.379], [9.91, 1.333, 14.605], [8.248, 0.815, 5.935], [3.086, 7.684, 7.95], [8.273, 8.459, 5.916], [10.147, 2.132, 8.038], [8.844, 6.795, 14.101], [4.379, 3.327, 9.266], [3.798, 1.894, 8.755], [8.84, 1.336, 11.811], [2.73, 6.404, 14.14], [6.19, 7.06, 11.101], [9.234, 1.113, 21.65], [5.31, 9.95, 22.351], [0.943, 3.068, 17.603], [4.036, 2.807, 23.548], [5.51, 6.27, 22.038], [0.761, 6.136, 17.548], [9.586, 7.985, 21.208], [9.386, 5.943, 16.965], [7.701, 6.069, 13.306], [5.514, 0.269, 17.747], [0.334, 2.47, 15.351], [2.93, 7.833, 23.294], [8.256, 6.604, 18.507], [1.142, 4.483, 21.855], [5.404, 2.737, 22.008], [7.864, 1.07, 23.186], [0.472, 6.48, 21.838], [3.291, 0.959, 15.064], [6.302, 4.45, 18.508], [6.46, 0.875, 19.368], [2.69, 4.486, 23.157], [3.491, 9.788, 23.743], [8.929, 4.148, 21.254], [7.357, 6.762, 21.001], [0.071, 2.681, 22.115], [1.142, 4.473, 19.091], [6.109, 8.219, 22.84], [6.958, 6.058, 23.535], [3.896, 4.39, 21.512], [6.424, 4.456, 21.631], [5.555, 5.615, 15.876], [8.824, 9.592, 23.148], [1.235, 8.428, 22.385], [9.401, 2.628, 17.125], [0.365, 2.621, 20.056], [3.273, 9.67, 16.273], [7.741, 5.12, 19.818], [8.085, 7.692, 22.709], [9.46, 4.417, 18.554], [9.232, 2.74, 23.668], [3.101, 5.534, 18.347], [1.559, 2.816, 23.72], [1.66, 6.242, 23.599], [1.214, 0.824, 22.18], [5.532, 9.61, 20.244], [4.745, 8.047, 19.366], [8.549, 1.602, 15.476], [5.094, 6.158, 19.973], [10.321, 9.92, 21.586], [3.963, 7.86, 21.636], [1.415, 9.104, 16.733], [6.739, 0.584, 16.164], [6.247, 0.127, 23.926], [3.49, 5.669, 16.386], [8.076, 10.114, 19.624], [10.276, 0.798, 17.658], [4.123, 3.675, 16.776], [6.292, 3.802, 16.53], [1.324, 1.256, 18.908], [1.139, 6.452, 19.963], [7.996, 4.384, 23.033], [2.531, 3.131, 13.884], [6.527, 1.009, 21.621], [0.821, 9.856, 19.717], [8.248, 9.777, 16.684], [6.757, 2.823, 23.516], [9.388, 6.116, 23.045], [3.913, 1.011, 21.672], [4.115, 6.098, 23.557], [1.204, 8.024, 18.578], [2.789, 1.207, 23.319], [2.646, 0.991, 17.415], [3.033, 8.171, 11.968], [9.88, 8.305, 17.679], [5.991, 2.26, 15.41], [6.155, 6.081, 12.516], [10.121, 5.858, 14.651], [3.098, 8.699, 18.591], [8.713, 10.214, 11.876], [8.314, 4.288, 16.303], [4.014, 7.647, 16.406], [1.895, 4.601, 15.778], [4.366, 4.248, 19.384], [10.403, 10.354, 14.914], [9.686, 1.741, 10.503], [3.348, 1.465, 13.145], [4.998, 1.823, 12.248], [5.979, 7.606, 15.686], [8.011, 8.637, 18.371], [2.678, 3.157, 19.399], [10.146, 9.799, 16.574], [2.405, 2.575, 16.055], [1.373, 4.913, 13.902], [6.15, 8.01, 17.849], [8.12, 7.155, 15.598]]}, "structure_after_r2SCAN": {"cell_angstrom": [10.5, 10.5, 29.0], "elements": "O O O Si O O O Si Si Si O O O O Si O O O O O O O O O O Si Si O O O Si Si O Si O O Si O O O Si Si Si O Si O O Si O O O O O O O O Si O Si O O Si Si O Si O Si Si O Si O O O Hf O O Hf O O Hf O O O Hf O O Hf Hf Hf O O Hf Hf O O O Hf Hf O O O O O O O Hf O Hf Hf Hf O O O O O O O Hf O O Hf O O Hf O Hf O O O Hf Hf O Hf O O O O O O O O Hf Hf O O O O Al O O O O O O Sn O O Sn O Sn Sn O Al Sn Sn O O", "tags": "10011101101011011000001010011010111000100000101001110010001011000011011122122111111212222111221121222212211112121222111122112111111121211222212111111111111111111111111", "positions_angstrom": [[9.546, 8.134, 13.334], [8.244, 7.063, 5.074], [1.873, 1.411, 6.894], [2.022, 4.548, 10.572], [7.805, 2.065, 17.783], [2.26, 6.052, 10.018], [1.326, 9.439, 7.163], [7.433, 7.494, 10.126], [10.178, 2.889, 9.444], [7.905, 9.722, 8.37], [5.702, 2.626, 19.822], [9.821, 8.393, 6.352], [8.877, 7.731, 10.876], [1.241, 4.753, 11.975], [4.308, 3.884, 6.283], [2.455, 0.332, 11.914], [5.855, 3.121, 9.973], [9.495, 9.501, 8.699], [7.973, 9.884, 5.159], [5.726, 4.216, 5.559], [7.394, 2.097, 5.427], [3.8, 10.243, 7.388], [7.593, 2.208, 11.783], [7.485, 3.846, 7.476], [7.596, 6.19, 9.121], [7.238, 3.66, 5.863], [0.405, 1.994, 6.643], [1.131, 3.518, 9.715], [5.97, 4.366, 12.323], [1.698, 5.361, 7.63], [3.689, 7.794, 13.434], [2.68, 9.256, 8.01], [3.496, 3.878, 10.496], [2.218, 9.375, 11.234], [9.91, 1.837, 13.011], [7.784, 0.582, 7.489], [1.443, 4.853, 6.099], [3.001, 4.612, 5.588], [6.028, 9.591, 15.236], [8.394, 4.509, 5.084], [8.338, 4.94, 8.334], [3.43, 1.327, 7.283], [1.965, 6.646, 8.569], [0.536, 7.417, 8.626], [9.607, 8.801, 11.838], [4.382, 4.26, 7.887], [9.149, 4.13, 9.457], [0.031, 8.687, 7.755], [7.431, 8.528, 7.331], [0.661, 8.98, 11.448], [2.48, 9.523, 9.629], [5.277, 7.239, 13.587], [0.649, 3.451, 6.006], [0.347, 5.81, 5.296], [7.104, 9.089, 9.637], [4.195, 2.248, 6.196], [9.213, 5.822, 5.611], [9.158, 5.789, 7.238], [6.142, 2.946, 11.597], [9.852, 1.128, 5.763], [3.419, 9.087, 14.334], [10.16, 1.406, 14.528], [8.248, 0.815, 5.935], [3.086, 7.684, 7.95], [8.273, 8.459, 5.916], [10.147, 2.132, 8.038], [9.01, 6.804, 14.057], [4.413, 3.318, 9.253], [3.798, 1.894, 8.755], [8.961, 1.36, 11.785], [2.915, 6.461, 14.083], [6.274, 7.072, 11.125], [9.534, 1.207, 21.539], [5.61, 10.044, 22.24], [1.242, 3.134, 17.519], [4.336, 2.901, 23.438], [5.809, 6.364, 21.928], [1.083, 6.248, 17.414], [9.888, 8.082, 21.095], [9.692, 6.019, 16.872], [7.857, 6.051, 13.298], [5.788, 0.335, 17.646], [0.602, 2.532, 15.262], [3.23, 7.927, 23.184], [8.539, 6.682, 18.404], [1.442, 4.577, 21.745], [5.703, 2.831, 21.897], [8.163, 1.164, 23.076], [0.772, 6.573, 21.727], [3.527, 1.024, 14.987], [6.592, 4.518, 18.409], [6.748, 0.942, 19.262], [2.989, 4.58, 23.047], [3.79, 9.882, 23.633], [9.239, 4.255, 21.148], [7.66, 6.85, 20.893], [0.371, 2.775, 22.004], [1.446, 4.552, 18.999], [6.409, 8.312, 22.729], [7.258, 6.152, 23.425], [4.196, 4.484, 21.402], [6.724, 4.55, 21.52], [5.796, 5.683, 15.802], [9.124, 9.685, 23.038], [1.535, 8.522, 22.275], [9.686, 2.686, 17.064], [0.65, 2.706, 19.942], [3.555, 9.757, 16.222], [8.037, 5.212, 19.707], [8.384, 7.786, 22.599], [9.775, 4.521, 18.458], [9.532, 2.834, 23.557], [3.372, 5.574, 18.268], [1.858, 2.91, 23.61], [1.96, 6.335, 23.488], [1.514, 0.918, 22.069], [5.822, 9.681, 20.14], [5.022, 8.134, 19.256], [8.822, 1.676, 15.428], [5.387, 6.242, 19.856], [10.621, 10.014, 21.476], [4.263, 7.954, 21.526], [1.691, 9.209, 16.648], [7.016, 0.644, 16.066], [6.547, 0.221, 23.815], [3.718, 5.737, 16.297], [8.362, 10.178, 19.531], [10.577, 0.87, 17.572], [4.38, 3.747, 16.66], [6.577, 3.889, 16.423], [1.636, 1.337, 18.829], [1.424, 6.543, 19.849], [8.296, 4.478, 22.923], [2.756, 3.188, 13.776], [6.827, 1.103, 21.511], [1.11, 9.946, 19.624], [8.533, 9.856, 16.6], [7.057, 2.916, 23.406], [9.688, 6.21, 22.935], [4.213, 1.105, 21.562], [4.414, 6.192, 23.446], [1.488, 8.124, 18.477], [3.089, 1.3, 23.208], [2.948, 1.075, 17.338], [3.165, 8.211, 11.939], [10.167, 8.375, 17.582], [6.278, 2.33, 15.336], [6.302, 6.07, 12.515], [10.319, 5.91, 14.6], [3.378, 8.821, 18.497], [8.824, 10.241, 11.883], [8.592, 4.349, 16.242], [4.268, 7.704, 16.36], [2.135, 4.649, 15.7], [4.662, 4.322, 19.289], [10.661, 10.427, 14.821], [9.795, 1.734, 10.474], [3.484, 1.484, 13.059], [5.133, 1.797, 12.162], [6.219, 7.669, 15.62], [8.296, 8.709, 18.266], [2.976, 3.225, 19.321], [10.43, 9.881, 16.485], [2.681, 2.646, 15.972], [1.572, 4.948, 13.848], [6.433, 8.093, 17.754], [8.328, 7.194, 15.557]]}, "run_times": ["melt and quench of 2 cells with the learned potential PET-MAD, 64 runs (167 atoms): 3,048 to 6,376 s each on 4 vCPUs (AMD EPYC, Intel Xeon).", "r²SCAN relaxation, 128 runs (167 atoms): 121 to 1,069 s each on 16 vCPUs (AMD EPYC, Intel Xeon).", "HSE06 single point, 2 runs (167 atoms): 649 to 962 s each on 16 vCPUs (Intel Xeon)."]}